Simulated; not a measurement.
{"material": "Mo₂C on ZnSe(001)", "family": "semiconductors under one contact", "design": {"semiconductor": "ZnSe", "face": "(001)", "contact": "Mo2C"}, "name": "Mo₂C on ZnSe(001)", "semiconductor": "ZnSe", "semiconductor_face": "(001)", "contact": "Mo2C", "contact_structure": "ζ-Fe₂N type", "contact_space_group": "Pbcn", "spin": "none, so any magnetic order is left out", "terminating_element": null, "segregated_element": null, "method": "Periodic cells of alternating semiconductor and contact, each with two interfaces and its own orientation of the contact, which takes the strain. The learned potential PET-MAD chose each cell's endings and arrangement. Our DFT code then relaxed all but the semiconductor's middle in r²SCAN (PAW, 480 eV). A barrier joins r²SCAN's Fermi level to the bulk's HSE06 band edges through the electrostatic potential in that middle, with spin–orbit coupling in the valence edge. It and the interface energy are means of the cell's two interfaces. The interface energy is against the bulk semiconductor and the strained contact, whose strain energy is the learned potential's, at the chemical potentials given, which are in the middle of any range that is left free, and against the pure element for any added atoms. That with no reservoir has each cell at the potentials that favour it least, of those that the two crystals allow. A relaxation has settled once its forces are under 0.12 eV/Å and the next step promises under 0.03 eV, or once they are under 0.35 eV/Å and two steps have gained under 0.03 eV.", "check_against_measurements": {"summary": "The calculated electron barriers were compared with 84 published values, for cleanly laid metals and a few silicides on 16 semiconductors, and their difference between two semiconductors under one contact was 0.42 eV off (root mean square), or 0.38 eV without two partly finished cases. Diamond, SiC, GaN and ZnO were then set aside, as their barriers had been 0.6 to 1.2 eV off in separate checks of changing the contact, and on the other eleven it was 0.30 eV off, against 0.58 eV for predicting none, with barriers that were 0.16 eV too low on average, and nearly 0.4 eV on ZnS, ZnTe and CdTe. The difference between two contacts on one III–V crystal was worse than predicting none, and so was that between two nitrides or other such compounds on Si or Ge. On Ge, counting a later comparison, six of the seven contacts that were calculated under 0.35 eV measure 0.49 to 0.60. The ordered alloys, InAs, GaSb, AlSb, AlP, BP, BAs, BeTe, CdSe, the polar faces of CdS, compound contacts on any of these but Si and Ge, hole barriers, interface energies and the effect of changing the face are unchecked.", "properties": {"electron barrier": {"bar": "missed, with an error in a change of 0.42 eV, against a bar of 0.40 and 1.50 for predicting no change, once two partly finished cases are counted", "least_change_taken_as_resolved": "0.45 eV"}}, "failed": {"a barrier's change between two contacts on one III–V crystal": "an error in a change of 0.22 eV, against a bar of 0.40 and 0.17 for predicting no change", "a barrier's change between two nitrides or other such compounds on Si or Ge": "an error in a change of 0.36 eV, against a bar of 0.40 and 0.26 for predicting no change"}}, "notes": ["every interface is clean and at 0 K; the search lets the outer 3 to 4 Å of each crystal mix, which for a reactive metal can take up most or all of the contact, as that may be only 11 Å thick", "the search is short and can miss the lowest arrangement, and the barriers have no image lowering or band bending", "the k-mesh is shifted to leave out the zone's centre, so states at a band's very edge aren't sampled; a negative barrier means that the Fermi level lies in the band, and its size is rough", "VASP supplied the band edges' small steps from the k-mesh to the true extrema, and the spin–orbit shift"], "caution": "Some of these results are doubtful; see the notes after them.", "electron_barrier_eV": 1.42, "hole_barrier_eV": 0.87, "hse06_band_gap_eV": 2.29, "interface_energy_J_per_m2": 1.82, "interface_energy_with_no_reservoir_J_per_m2": 2.42, "values_are": "means over the cells", "cells_without_a_result": 0, "barrier_standard_error_eV": 0.26, "barrier_standard_error_is": "from these cells' scatter", "chemical_potentials_against_the_elements_eV": {"Zn": -0.85, "Se": -0.85, "Mo": -0.13, "C": -0.26}, "cells": [{"contact_face": "(011)", "contact_strains_percent": [3.0, -3.5], "area_angstrom2": 112.4, "formula": "C42Mo90Se64Zn55", "electron_barrier_eV": 1.68, "hole_barrier_eV": 0.61, "interface_energy_J_per_m2": 1.95, "rough_electron_barriers_at_the_semiconductors_upper_and_lower_faces_from_the_field_in_its_middle_eV": [1.26, 2.11], "k_mesh": [4, 2, 1], "largest_force_eV_per_angstrom": 0.1, "relaxation_settled": true, "thickest_mixed_layer_angstrom": 0.0, "contact_atoms": 132, "contact_atoms_over_3.6_angstrom_from_the_semiconductors": 90, "structure_from_the_learned_potential": {"lattice_angstrom": [[4.007, 8.015, 0.0], [-12.022, 4.007, 0.0], [-0.203, -1.501, 39.822]], "species": ["Mo", "Mo", "Mo", "C", "C", "C", "Mo", "Mo", "Mo", "Mo", "Mo", "Mo", "C", "C", "C", "Mo", "Mo", "Mo", "Mo", "Mo", "Mo", "C", "C", "C", "Mo", "Mo", "Mo", "Mo", "Mo", "Mo", "Zn", "Se", "Se", "Se", "Se", "Se", "Se", "Se", "Zn", "Zn", "Zn", "Zn", "Zn", "Se", "Se", "Se", "Se", "Se", "Se", "Se", "Zn", "Zn", "Zn", "Zn", "Zn", "Zn", "Zn", "Se", "Se", "Se", "Se", "Se", "Se", "Se", "Zn", "Zn", "Zn", "Zn", "Zn", "Zn", "Zn", "Se", "Se", "Se", "Se", "Se", "Se", "Se", "Zn", "Zn", "Zn", "Zn", "Zn", "Zn", "Zn", "Se", "Se", "Se", "Se", "Se", "Se", "Se", "Zn", "Zn", "Zn", "Zn", "Zn", "Zn", "Zn", "Se", "Se", "Se", "Se", "Se", "Se", "Se", "Zn", "Zn", "Zn", "Zn", "Zn", "Zn", "Zn", "Se", "Se", "Se", "Se", "Se", "Se", "Se", "Zn", "Zn", "Zn", "Zn", "Zn", "Zn", "Zn", "Se", "Se", "Se", "Se", "Se", "Se", "Se", "Zn", "Zn", "Zn", "Zn", "Zn", "Zn", "Se", "Se", "Se", "Se", "Se", "Se", "Se", "Se", "Zn", "Mo", "Mo", "Mo", "Mo", "Mo", "Mo", "C", "C", "Mo", "C", "Mo", "Mo", "Mo", "Mo", "Mo", "C", "C", "C", "Mo", "Mo", "Mo", "Mo", "Mo", "Mo", "C", "C", "C", "Mo", "Mo", "Mo", "Mo", "Mo", "Mo", "C", "C", "C", "Mo", "Mo", "Mo", "Mo", "Mo", "Mo", "C", "C", "C", "Mo", "Mo", "Mo", "Mo", "Mo", "Mo", "C", "C", "C", "Mo", "Mo", "Mo", "Mo", "Mo", "Mo", "C", "C", "C", "Mo", "Mo", "Mo", "Mo", "Mo", "Mo", "C", "C", "C", "Mo", "Mo", "Mo", "Mo", "Mo", "Mo", "C", "C", "C", "Mo", "Mo", "Mo", "Mo", "Mo", "Mo", "C", "C", "C", "Mo", "Mo", "Mo", "Mo", "Mo", "Mo", "C", "C", "C", "Mo", "Mo", "Mo"], "cartesian_positions_angstrom": [[-8.076, 3.632, -15.714], [1.347, 3.621, -15.636], [-1.31, 7.61, -15.652], [-7.265, 5.511, -15.365], [-4.532, 1.475, -15.384], [2.174, 5.468, -15.243], [-3.73, 3.34, -15.06], [-6.391, 7.365, -15.026], [2.944, 7.357, -15.017], [-3.747, 6.188, -14.746], [-6.342, 10.197, -14.709], [-1.023, 2.182, -14.689], [-2.916, 8.058, -14.3], [-0.331, 4.1, -14.261], [-9.677, 4.096, -14.242], [-2.257, 10.029, -14.274], [0.489, 5.993, -14.091], [-8.894, 6.016, -14.079], [-6.125, 4.693, -13.79], [0.671, 8.799, -13.744], [-8.558, 8.783, -13.645], [-4.084, 4.613, -13.377], [-6.522, 8.585, -13.351], [-1.379, 0.586, -13.344], [-4.535, 8.512, -13.057], [-2.081, 4.738, -13.065], [-11.426, 4.453, -13.021], [-8.333, 3.356, -12.891], [-1.536, 7.377, -12.887], [0.935, 3.355, -12.862], [-4.592, 3.0, -12.339], [-7.554, 5.623, -11.852], [0.009, 5.481, -11.57], [-8.153, 10.279, -11.43], [-3.427, 6.49, -11.407], [-0.2, 8.978, -11.273], [0.282, 1.939, -10.978], [-4.194, 9.824, -10.929], [-9.66, 4.657, -10.717], [-6.362, 9.788, -9.662], [2.238, 6.104, -9.524], [-2.112, 9.968, -9.543], [-2.288, 6.084, -9.307], [-5.947, 4.12, -8.658], [-9.977, 7.946, -8.6], [1.982, 8.22, -8.529], [-2.002, 3.896, -8.614], [-6.098, 7.741, -8.517], [-9.983, 3.891, -8.461], [-1.998, 8.073, -8.127], [0.03, 4.031, -7.223], [-7.868, 3.999, -7.15], [-3.987, 3.982, -7.18], [3.921, 8.059, -7.09], [-8.05, 8.0, -7.108], [-4.244, 8.033, -6.999], [0.193, 7.999, -6.939], [0.005, 2.051, -5.679], [0.008, 5.958, -5.64], [-8.021, 5.979, -5.666], [-8.013, 10.03, -5.666], [-3.998, 2.044, -5.629], [-4.021, 5.973, -5.657], [-4.015, 10.052, -5.64], [-6.011, 10.018, -4.25], [-10.018, 6.011, -4.25], [-6.011, 2.004, -4.25], [-6.011, 6.011, -4.25], [2.004, 6.011, -4.25], [-2.004, 2.004, -4.25], [-2.004, 6.011, -4.25], [-10.018, 4.007, -2.834], [-10.018, 8.014, -2.834], [-6.011, 4.007, -2.834], [-6.011, 8.014, -2.834], [2.004, 8.014, -2.834], [-2.004, 4.007, -2.834], [-2.004, 8.014, -2.834], [-4.007, 8.014, -1.417], [-8.014, 4.007, -1.417], [0.0, 8.014, -1.417], [-4.007, 4.007, -1.417], [-8.014, 8.014, -1.417], [0.0, 0.0, -1.417], [0.0, 4.007, -1.417], [-4.007, 10.018, 0.0], [-8.014, 6.011, 0.0], [-4.007, 2.004, 0.0], [-4.007, 6.011, 0.0], [-8.014, 10.018, 0.0], [0.0, 2.004, 0.0], [0.0, 6.011, 0.0], [-2.004, 6.011, 1.417], [-2.004, 10.018, 1.417], [2.004, 6.011, 1.417], [-2.004, 2.004, 1.417], [-6.011, 6.011, 1.417], [-6.011, 10.018, 1.417], [-10.018, 6.011, 1.417], [-2.004, 8.014, 2.834], [-6.011, 4.007, 2.834], [2.004, 8.014, 2.834], [-2.004, 4.007, 2.834], [-6.011, 8.014, 2.834], [-10.018, 4.007, 2.834], [-10.018, 8.014, 2.834], [0.0, 4.007, 4.25], [0.0, 8.014, 4.25], [-8.014, 8.014, 4.25], [0.0, 0.0, 4.25], [-4.007, 4.007, 4.25], [-4.007, 8.014, 4.25], [-8.014, 4.007, 4.25], [0.024, 5.993, 5.644], [-4.039, 2.02, 5.643], [-7.994, 10.013, 5.681], [0.022, 1.998, 5.666], [-4.032, 6.018, 5.668], [-4.01, 10.024, 5.707], [-8.038, 6.005, 5.696], [-2.02, 2.014, 6.988], [-1.997, 6.021, 7.005], [2.022, 5.949, 7.063], [-6.032, 5.926, 7.123], [-5.999, 2.124, 7.135], [-10.031, 5.884, 7.156], [-6.012, 10.128, 7.158], [1.819, 8.009, 8.382], [-1.921, 4.018, 8.416], [-1.863, 8.007, 8.434], [-5.98, 8.016, 8.498], [-9.964, 7.968, 8.548], [-6.128, 4.032, 8.625], [-10.027, 4.009, 8.682], [-0.178, 0.111, 9.662], [-4.008, 3.995, 9.657], [-3.876, 7.913, 9.724], [0.051, 4.181, 9.927], [-7.937, 8.188, 9.923], [0.014, 7.851, 10.056], [-3.821, 9.93, 11.06], [-0.5, 2.138, 11.118], [-3.503, 5.922, 11.128], [-8.657, 10.168, 11.248], [-4.016, 1.988, 11.386], [0.082, 5.932, 11.632], [-7.087, 7.058, 12.044], [-9.783, 4.511, 12.154], [-6.113, 3.025, 12.518], [-2.139, 2.735, 13.0], [-4.779, 6.809, 13.087], [-7.314, 10.779, 13.209], [-2.015, 5.95, 13.246], [-4.781, 10.015, 13.277], [0.589, 1.913, 13.372], [1.436, 3.722, 13.557], [-1.266, 7.739, 13.616], [2.058, 5.588, 13.611], [-7.768, 3.657, 13.722], [-4.374, 1.486, 13.947], [-6.963, 5.462, 14.004], [-7.031, 8.435, 14.269], [-4.389, 4.504, 14.374], [2.258, 8.596, 14.412], [-2.268, 4.234, 14.426], [-4.924, 8.322, 14.491], [-11.662, 4.259, 14.603], [-9.512, 4.251, 14.858], [-0.202, 4.172, 14.905], [-2.858, 8.111, 14.926], [-9.496, 7.029, 15.223], [-0.112, 6.964, 15.235], [-6.776, 2.881, 15.348], [1.968, 6.77, 15.409], [-4.656, 2.777, 15.549], [-7.39, 6.826, 15.541], [-7.986, 10.646, 15.875], [-2.549, 2.696, 15.899], [-5.244, 6.734, 15.945], [-2.512, 5.52, 16.18], [-5.194, 9.523, 16.254], [0.184, 1.501, 16.284], [-8.437, 3.4, 16.558], [0.95, 3.42, 16.534], [-1.72, 7.392, 16.55], [-7.603, 5.271, 16.893], [1.747, 5.3, 16.889], [-0.887, 9.255, 16.939], [-4.891, 4.112, 17.176], [-7.586, 8.12, 17.183], [1.773, 8.116, 17.156], [-4.09, 5.984, 17.562], [-6.801, 10.009, 17.555], [-1.435, 1.979, 17.575], [-10.02, 3.874, 17.835], [-0.654, 3.878, 17.82], [-3.33, 7.89, 17.816], [-7.246, 2.731, 18.21], [-9.925, 6.741, 18.213], [-0.558, 6.72, 18.196], [-7.83, 6.562, 18.54], [1.529, 6.568, 18.541], [-5.151, 2.562, 18.551], [-5.729, 6.443, 18.859], [-8.397, 10.458, 18.868], [-3.045, 2.442, 18.87], [-5.65, 9.249, 19.185], [-0.292, 1.232, 19.203], [-2.963, 5.243, 19.187], [-10.207, 5.139, 19.524], [-0.853, 5.122, 19.51], [-3.537, 9.145, 19.508], [-8.11, 4.972, 19.858], [1.254, 4.96, 19.846], [-1.43, 8.964, 19.84], [-5.352, 3.8, 20.242], [-8.028, 7.81, 20.239], [1.331, 7.807, 20.237], [-7.256, 9.705, 20.497], [-1.904, 1.685, 20.502], [-4.58, 5.69, 20.49], [-10.462, 3.572, 20.869], [-1.091, 3.563, 20.867], [-3.78, 7.573, 20.839], [-3.778, 10.43, 21.147], [-10.444, 6.42, 21.166], [-1.077, 6.4, 21.145], [-6.976, 4.286, 21.525], [-9.63, 8.286, 21.54], [-0.291, 8.283, 21.512], [-8.858, 10.176, 21.806], [-3.522, 2.159, 21.788], [-6.189, 6.169, 21.784], [-6.116, 9.012, 22.159], [-0.76, 1.01, 22.173], [-3.418, 5.02, 22.15], [-10.692, 4.848, 22.511], [-1.311, 4.831, 22.5], [-4.011, 8.842, 22.472], [-8.599, 4.755, 22.842], [0.794, 4.727, 22.851], [-1.912, 8.749, 22.816], [-8.494, 7.548, 23.203], [0.875, 7.527, 23.128], [-5.832, 3.528, 23.154], [2.974, 7.438, 23.492], [-3.708, 3.428, 23.448], [-6.369, 7.421, 23.475], [-6.948, 11.282, 23.879], [-1.598, 3.265, 23.879], [-4.256, 7.257, 23.822]]}, "structure_relaxed_in_r2scan": {"lattice_angstrom": [[4.007, 8.015, 0.0], [-12.022, 4.007, 0.0], [-0.202, -1.487, 39.814]], "species": ["Mo", "Mo", "Mo", "C", "C", "C", "Mo", "Mo", "Mo", "Mo", "Mo", "Mo", "C", "C", "C", "Mo", "Mo", "Mo", "Mo", "Mo", "Mo", "C", "C", "C", "Mo", "Mo", "Mo", "Mo", "Mo", "Mo", "Zn", "Se", "Se", "Se", "Se", "Se", "Se", "Se", "Zn", "Zn", "Zn", "Zn", "Zn", "Se", "Se", "Se", "Se", "Se", "Se", "Se", "Zn", "Zn", "Zn", "Zn", "Zn", "Zn", "Zn", "Se", "Se", "Se", "Se", "Se", "Se", "Se", "Zn", "Zn", "Zn", "Zn", "Zn", "Zn", "Zn", "Se", "Se", "Se", "Se", "Se", "Se", "Se", "Zn", "Zn", "Zn", "Zn", "Zn", "Zn", "Zn", "Se", "Se", "Se", "Se", "Se", "Se", "Se", "Zn", "Zn", "Zn", "Zn", "Zn", "Zn", "Zn", "Se", "Se", "Se", "Se", "Se", "Se", "Se", "Zn", "Zn", "Zn", "Zn", "Zn", "Zn", "Zn", "Se", "Se", "Se", "Se", "Se", "Se", "Se", "Zn", "Zn", "Zn", "Zn", "Zn", "Zn", "Zn", "Se", "Se", "Se", "Se", "Se", "Se", "Se", "Zn", "Zn", "Zn", "Zn", "Zn", "Zn", "Se", "Se", "Se", "Se", "Se", "Se", "Se", "Se", "Zn", "Mo", "Mo", "Mo", "Mo", "Mo", "Mo", "C", "C", "Mo", "C", "Mo", "Mo", "Mo", "Mo", "Mo", "C", "C", "C", "Mo", "Mo", "Mo", "Mo", "Mo", "Mo", "C", "C", "C", "Mo", "Mo", "Mo", "Mo", "Mo", "Mo", "C", "C", "C", "Mo", "Mo", "Mo", "Mo", "Mo", "Mo", "C", "C", "C", "Mo", "Mo", "Mo", "Mo", "Mo", "Mo", "C", "C", "C", "Mo", "Mo", "Mo", "Mo", "Mo", "Mo", "C", "C", "C", "Mo", "Mo", "Mo", "Mo", "Mo", "Mo", "C", "C", "C", "Mo", "Mo", "Mo", "Mo", "Mo", "Mo", "C", "C", "C", "Mo", "Mo", "Mo", "Mo", "Mo", "Mo", "C", "C", "C", "Mo", "Mo", "Mo", "Mo", "Mo", "Mo", "C", "C", "C", "Mo", "Mo", "Mo"], "cartesian_positions_angstrom": [[-8.07, 3.656, -15.703], [1.354, 3.629, -15.634], [-1.264, 7.618, -15.623], [-7.248, 5.534, -15.361], [-4.502, 1.479, -15.388], [2.19, 5.475, -15.212], [-3.674, 3.318, -15.016], [-6.335, 7.368, -15.057], [3.011, 7.353, -15.044], [-3.718, 6.186, -14.685], [-6.344, 10.213, -14.738], [-1.014, 2.196, -14.706], [-2.909, 8.092, -14.285], [-0.326, 4.092, -14.244], [-9.666, 4.105, -14.209], [-2.25, 10.072, -14.336], [0.444, 6.021, -14.11], [-8.876, 6.075, -14.082], [-6.13, 4.696, -13.794], [0.677, 8.819, -13.726], [-8.58, 8.718, -13.667], [-4.086, 4.563, -13.362], [-6.5, 8.597, -13.393], [-1.339, 0.534, -13.404], [-4.52, 8.562, -13.061], [-2.076, 4.779, -13.009], [-11.366, 4.52, -12.994], [-8.317, 3.385, -12.844], [-1.504, 7.421, -12.887], [0.911, 3.383, -12.824], [-4.792, 2.969, -12.273], [-7.549, 5.668, -11.871], [0.042, 5.518, -11.572], [-8.17, 10.256, -11.45], [-3.42, 6.542, -11.42], [-0.132, 8.969, -11.249], [0.251, 1.95, -10.961], [-4.221, 9.85, -10.893], [-9.702, 4.548, -10.708], [-6.429, 9.78, -9.616], [2.253, 6.083, -9.5], [-2.089, 9.978, -9.508], [-2.289, 6.069, -9.289], [-5.947, 4.142, -8.671], [-9.987, 7.926, -8.596], [1.995, 8.208, -8.529], [-2.014, 3.868, -8.636], [-6.106, 7.724, -8.519], [-10.013, 3.888, -8.428], [-2.002, 8.069, -8.123], [0.014, 4.027, -7.22], [-7.862, 3.995, -7.146], [-3.993, 3.985, -7.172], [3.896, 8.052, -7.044], [-8.062, 7.989, -7.092], [-4.26, 8.031, -6.991], [0.203, 7.995, -6.938], [0.003, 2.053, -5.675], [0.006, 5.955, -5.649], [-8.021, 5.973, -5.667], [-8.014, 10.018, -5.663], [-3.997, 2.043, -5.64], [-4.02, 5.972, -5.662], [-4.014, 10.05, -5.646], [-6.011, 10.018, -4.25], [-10.018, 6.011, -4.25], [-6.011, 2.004, -4.25], [-6.011, 6.011, -4.25], [2.004, 6.011, -4.25], [-2.004, 2.004, -4.25], [-2.004, 6.011, -4.25], [-10.018, 4.007, -2.834], [-10.018, 8.014, -2.834], [-6.011, 4.007, -2.834], [-6.011, 8.014, -2.834], [2.004, 8.014, -2.834], [-2.004, 4.007, -2.834], [-2.004, 8.014, -2.834], [-4.007, 8.014, -1.417], [-8.014, 4.007, -1.417], [0.0, 8.014, -1.417], [-4.007, 4.007, -1.417], [-8.014, 8.014, -1.417], [0.0, 0.0, -1.417], [0.0, 4.007, -1.417], [-4.007, 10.018, 0.0], [-8.014, 6.011, 0.0], [-4.007, 2.004, 0.0], [-4.007, 6.011, 0.0], [-8.014, 10.018, 0.0], [0.0, 2.004, 0.0], [0.0, 6.011, 0.0], [-2.004, 6.011, 1.417], [-2.004, 10.018, 1.417], [2.004, 6.011, 1.417], [-2.004, 2.004, 1.417], [-6.011, 6.011, 1.417], [-6.011, 10.018, 1.417], [-10.018, 6.011, 1.417], [-2.004, 8.014, 2.834], [-6.011, 4.007, 2.834], [2.004, 8.014, 2.834], [-2.004, 4.007, 2.834], [-6.011, 8.014, 2.834], [-10.018, 4.007, 2.834], [-10.018, 8.014, 2.834], [0.0, 4.007, 4.25], [0.0, 8.014, 4.25], [-8.014, 8.014, 4.25], [0.0, 0.0, 4.25], [-4.007, 4.007, 4.25], [-4.007, 8.014, 4.25], [-8.014, 4.007, 4.25], [0.021, 5.993, 5.644], [-4.044, 2.019, 5.65], [-7.999, 10.011, 5.684], [0.022, 1.994, 5.669], [-4.034, 6.016, 5.671], [-4.012, 10.022, 5.704], [-8.038, 6.002, 5.698], [-2.018, 2.0, 6.978], [-2.001, 6.02, 6.996], [2.016, 5.936, 7.057], [-6.031, 5.905, 7.108], [-6.011, 2.124, 7.126], [-10.033, 5.863, 7.145], [-6.014, 10.116, 7.14], [1.827, 8.0, 8.39], [-1.923, 4.01, 8.41], [-1.871, 8.0, 8.437], [-5.98, 7.996, 8.498], [-9.982, 7.954, 8.548], [-6.151, 4.024, 8.628], [-10.014, 3.985, 8.671], [-0.156, 0.106, 9.648], [-4.016, 3.937, 9.604], [-3.887, 7.902, 9.729], [0.037, 4.201, 9.921], [-7.942, 8.193, 9.888], [0.006, 7.85, 10.038], [-3.802, 9.929, 11.033], [-0.489, 2.128, 11.119], [-3.54, 5.888, 11.104], [-8.73, 10.134, 11.227], [-4.017, 1.98, 11.38], [0.053, 5.946, 11.652], [-7.083, 7.044, 12.085], [-9.817, 4.377, 12.097], [-6.089, 3.057, 12.529], [-2.144, 2.688, 13.018], [-4.76, 6.801, 13.108], [-7.434, 10.744, 13.219], [-2.075, 5.966, 13.207], [-4.745, 10.034, 13.273], [0.628, 1.88, 13.363], [1.447, 3.712, 13.609], [-1.234, 7.686, 13.675], [2.103, 5.589, 13.624], [-7.714, 3.663, 13.754], [-4.332, 1.476, 13.963], [-6.88, 5.458, 14.056], [-7.025, 8.463, 14.282], [-4.393, 4.457, 14.39], [2.24, 8.599, 14.457], [-2.248, 4.25, 14.386], [-4.914, 8.331, 14.488], [-11.654, 4.266, 14.59], [-9.503, 4.213, 14.794], [-0.174, 4.159, 14.926], [-2.85, 8.112, 14.946], [-9.476, 6.971, 15.246], [-0.124, 6.896, 15.272], [-6.768, 2.813, 15.37], [1.962, 6.751, 15.452], [-4.644, 2.75, 15.574], [-7.361, 6.833, 15.554], [-7.998, 10.66, 15.877], [-2.549, 2.72, 15.916], [-5.242, 6.743, 15.982], [-2.506, 5.491, 16.204], [-5.18, 9.521, 16.257], [0.178, 1.484, 16.299], [-8.44, 3.415, 16.541], [0.954, 3.406, 16.533], [-1.717, 7.392, 16.563], [-7.617, 5.28, 16.906], [1.768, 5.277, 16.928], [-0.836, 9.238, 16.968], [-4.894, 4.123, 17.163], [-7.578, 8.154, 17.171], [1.772, 8.145, 17.17], [-4.075, 5.982, 17.573], [-6.8, 10.039, 17.554], [-1.424, 1.987, 17.583], [-10.024, 3.9, 17.802], [-0.647, 3.886, 17.828], [-3.309, 7.888, 17.834], [-7.227, 2.752, 18.192], [-9.907, 6.746, 18.2], [-0.562, 6.714, 18.209], [-7.814, 6.578, 18.527], [1.53, 6.571, 18.539], [-5.137, 2.572, 18.545], [-5.713, 6.467, 18.853], [-8.394, 10.477, 18.884], [-3.04, 2.443, 18.874], [-5.643, 9.257, 19.175], [-0.291, 1.25, 19.229], [-2.96, 5.246, 19.204], [-10.2, 5.141, 19.509], [-0.842, 5.127, 19.528], [-3.528, 9.165, 19.5], [-8.106, 4.983, 19.854], [1.259, 4.976, 19.858], [-1.423, 8.973, 19.859], [-5.338, 3.811, 20.234], [-8.028, 7.816, 20.23], [1.332, 7.826, 20.225], [-7.246, 9.712, 20.486], [-1.914, 1.703, 20.52], [-4.575, 5.712, 20.497], [-10.442, 3.578, 20.86], [-1.071, 3.571, 20.875], [-3.766, 7.595, 20.849], [-3.787, 10.462, 21.121], [-10.441, 6.44, 21.146], [-1.06, 6.426, 21.153], [-6.949, 4.294, 21.524], [-9.61, 8.292, 21.547], [-0.276, 8.31, 21.523], [-8.834, 10.175, 21.81], [-3.518, 2.189, 21.806], [-6.184, 6.19, 21.786], [-6.1, 9.051, 22.153], [-0.75, 1.046, 22.203], [-3.409, 5.066, 22.193], [-10.682, 4.881, 22.501], [-1.309, 4.857, 22.508], [-4.004, 8.886, 22.475], [-8.583, 4.761, 22.835], [0.795, 4.739, 22.85], [-1.906, 8.782, 22.809], [-8.476, 7.568, 23.195], [0.896, 7.509, 23.092], [-5.819, 3.557, 23.141], [2.996, 7.456, 23.477], [-3.703, 3.454, 23.485], [-6.353, 7.454, 23.458], [-6.906, 11.319, 23.875], [-1.592, 3.286, 23.892], [-4.225, 7.26, 23.794]]}}, {"contact_face": "(111)", "contact_strains_percent": [4.1, -5.9], "area_angstrom2": 96.3, "formula": "C32Mo67Se55Zn47", "electron_barrier_eV": 1.16, "hole_barrier_eV": 1.13, "interface_energy_J_per_m2": 1.69, "rough_electron_barriers_at_the_semiconductors_upper_and_lower_faces_from_the_field_in_its_middle_eV": [0.86, 1.46], "k_mesh": [4, 2, 1], "largest_force_eV_per_angstrom": 0.119, "relaxation_settled": true, "thickest_mixed_layer_angstrom": 0.0, "contact_atoms": 99, "contact_atoms_over_3.6_angstrom_from_the_semiconductors": 61, "structure_from_the_learned_potential": {"lattice_angstrom": [[8.015, 0.0, 0.0], [0.0, 12.022, 0.0], [2.044, 2.747, 37.775]], "species": ["Mo", "Mo", "Mo", "Mo", "Mo", "Mo", "C", "C", "C", "Mo", "C", "Mo", "Mo", "C", "C", "C", "Mo", "C", "Mo", "Mo", "Mo", "Mo", "Mo", "Mo", "Mo", "Mo", "Se", "Se", "Se", "Se", "Se", "Se", "Zn", "Zn", "Zn", "Zn", "Zn", "Se", "Se", "Se", "Se", "Se", "Se", "Zn", "Zn", "Zn", "Zn", "Zn", "Zn", "Se", "Se", "Se", "Se", "Se", "Se", "Zn", "Zn", "Zn", "Zn", "Zn", "Zn", "Se", "Se", "Se", "Se", "Se", "Se", "Zn", "Zn", "Zn", "Zn", "Zn", "Zn", "Se", "Se", "Se", "Se", "Se", "Se", "Zn", "Zn", "Zn", "Zn", "Zn", "Zn", "Se", "Se", "Se", "Se", "Se", "Se", "Zn", "Zn", "Zn", "Zn", "Zn", "Zn", "Se", "Se", "Se", "Se", "Se", "Se", "Zn", "Zn", "Zn", "Zn", "Zn", "Zn", "Se", "Se", "Se", "Se", "Se", "Se", "Zn", "Zn", "Zn", "Zn", "Zn", "Zn", "Se", "Se", "Se", "Se", "Se", "Se", "Se", "Mo", "Mo", "Mo", "Mo", "Mo", "Mo", "Mo", "C", "C", "Mo", "C", "C", "Mo", "C", "Mo", "C", "Mo", "C", "C", "Mo", "Mo", "Mo", "Mo", "Mo", "Mo", "Mo", "Mo", "Mo", "Mo", "Mo", "Mo", "C", "C", "C", "C", "Mo", "Mo", "Mo", "Mo", "C", "C", "C", "C", "Mo", "Mo", "Mo", "Mo", "Mo", "Mo", "Mo", "Mo", "Mo", "Mo", "Mo", "Mo", "C", "C", "C", "C", "Mo", "Mo", "Mo", "Mo", "C", "C", "C", "C", "Mo", "Mo", "Mo", "Mo", "Mo", "Mo"], "cartesian_positions_angstrom": [[1.072, 9.721, -15.677], [5.111, 3.72, -15.647], [2.51, 7.058, -15.171], [6.493, 1.059, -15.125], [6.153, 10.266, -14.865], [2.101, 4.271, -14.836], [4.824, 11.957, -14.603], [0.794, 5.972, -14.579], [6.858, 3.093, -14.588], [7.477, 7.68, -14.515], [2.785, 8.997, -14.55], [3.46, 1.65, -14.471], [3.089, 10.98, -14.063], [7.849, 9.594, -13.92], [3.8, 3.562, -13.867], [5.842, 6.725, -13.794], [0.648, 2.278, -13.786], [1.818, 0.586, -13.766], [7.139, 5.022, -13.82], [4.478, 8.3, -13.517], [4.265, 5.446, -13.386], [0.081, 11.545, -13.274], [5.53, 2.81, -12.988], [1.453, 8.868, -12.926], [1.614, 6.332, -12.693], [5.427, 0.175, -12.693], [4.003, 10.193, -11.715], [7.44, 1.527, -11.603], [3.78, 6.78, -11.313], [3.981, 1.724, -11.196], [7.855, 5.488, -11.284], [0.166, 10.109, -11.09], [5.428, 4.654, -10.993], [6.218, 9.88, -9.622], [2.142, 10.184, -9.652], [1.856, 6.054, -9.657], [5.646, 1.827, -9.502], [1.99, 3.922, -8.669], [6.0, 7.798, -8.578], [5.909, 4.015, -8.604], [2.115, 0.212, -8.513], [1.991, 8.1, -8.41], [6.068, 11.867, -8.295], [0.058, 4.044, -7.208], [3.879, 4.029, -7.15], [7.906, 8.034, -7.062], [4.092, 7.993, -7.08], [0.205, 12.028, -7.046], [3.944, 11.989, -6.982], [4.012, 2.036, -5.663], [4.005, 5.99, -5.67], [4.007, 9.973, -5.629], [-0.002, 2.054, -5.703], [-0.01, 6.0, -5.691], [0.006, 10.022, -5.64], [6.011, 10.018, -4.25], [6.011, 2.004, -4.25], [6.011, 6.011, -4.25], [2.004, 10.018, -4.25], [2.004, 2.004, -4.25], [2.004, 6.011, -4.25], [6.011, 12.022, -2.834], [6.011, 4.007, -2.834], [6.011, 8.014, -2.834], [2.004, 12.022, -2.834], [2.004, 4.007, -2.834], [2.004, 8.014, -2.834], [0.0, 8.014, -1.417], [0.0, 0.0, -1.417], [0.0, 4.007, -1.417], [4.007, 8.014, -1.417], [4.007, 0.0, -1.417], [4.007, 4.007, -1.417], [0.0, 10.018, 0.0], [0.0, 2.004, 0.0], [0.0, 6.011, 0.0], [4.007, 10.018, 0.0], [4.007, 2.004, 0.0], [4.007, 6.011, 0.0], [2.004, 6.011, 1.417], [2.004, 10.018, 1.417], [2.004, 2.004, 1.417], [6.011, 6.011, 1.417], [6.011, 10.018, 1.417], [6.011, 2.004, 1.417], [2.004, 8.014, 2.834], [2.004, 12.022, 2.834], [2.004, 4.007, 2.834], [6.011, 8.014, 2.834], [6.011, 12.022, 2.834], [6.011, 4.007, 2.834], [4.007, 4.007, 4.25], [4.007, 8.014, 4.25], [4.007, 0.0, 4.25], [0.0, 4.007, 4.25], [0.0, 8.014, 4.25], [0.0, 0.0, 4.25], [4.021, 6.025, 5.685], [3.992, 10.011, 5.683], [4.013, 1.997, 5.685], [0.011, 6.014, 5.67], [-0.0, 10.019, 5.68], [-0.003, 1.997, 5.675], [2.013, 6.028, 7.066], [1.999, 1.976, 7.066], [6.034, 6.069, 7.077], [6.01, 10.109, 7.085], [1.999, 9.983, 7.097], [6.028, 1.9, 7.111], [6.084, 4.029, 8.431], [2.034, 4.005, 8.477], [6.012, 8.075, 8.518], [1.896, 11.997, 8.536], [1.875, 7.991, 8.557], [5.769, 11.991, 8.574], [4.066, 3.655, 9.684], [3.938, 8.077, 9.773], [7.798, 12.026, 9.773], [0.024, 4.089, 9.911], [7.901, 8.019, 10.085], [3.039, 0.116, 10.65], [0.19, 1.973, 11.2], [4.605, 1.964, 11.286], [4.02, 9.964, 11.294], [0.059, 6.008, 11.369], [0.148, 10.113, 11.773], [4.588, 6.75, 11.905], [2.618, 4.116, 12.36], [2.298, 1.652, 12.789], [2.285, 11.078, 13.055], [6.327, 5.17, 13.128], [3.604, 8.578, 13.429], [7.609, 2.488, 13.573], [4.644, 3.006, 13.704], [7.204, 11.632, 13.785], [5.998, 1.293, 13.909], [1.943, 7.452, 13.943], [3.228, 5.866, 13.946], [7.981, 4.404, 14.059], [3.974, 10.481, 14.107], [0.68, 9.055, 14.258], [6.991, 8.053, 14.638], [0.309, 6.357, 14.62], [1.003, 11.048, 14.69], [4.363, 0.374, 14.67], [4.976, 4.88, 14.712], [3.059, 2.061, 14.723], [1.735, 3.754, 14.911], [5.754, 9.762, 14.985], [1.304, 0.975, 15.236], [5.412, 6.948, 15.238], [6.692, 4.258, 15.775], [2.713, 10.331, 15.824], [6.53, 1.587, 16.034], [2.537, 7.64, 16.067], [7.955, 10.925, 16.52], [3.911, 4.95, 16.526], [7.575, 8.148, 16.786], [3.538, 2.109, 16.79], [6.259, 9.851, 17.016], [2.248, 3.832, 16.987], [0.213, 0.861, 17.075], [4.272, 6.88, 17.062], [0.941, 5.537, 17.136], [4.956, 11.548, 17.216], [0.608, 2.801, 17.638], [4.614, 8.81, 17.655], [1.332, 7.457, 17.799], [5.329, 1.469, 17.782], [3.302, 10.505, 17.834], [7.317, 4.486, 17.801], [2.014, 0.211, 18.032], [6.041, 6.202, 18.024], [1.627, 9.418, 18.34], [5.623, 3.416, 18.322], [3.069, 6.752, 18.832], [7.057, 0.752, 18.848], [6.819, 10.028, 19.073], [2.791, 4.016, 19.063], [0.222, 7.352, 19.591], [4.232, 1.344, 19.582], [7.821, 4.565, 19.864], [3.843, 10.582, 19.876], [6.548, 6.279, 20.096], [2.544, 0.268, 20.078], [0.517, 9.299, 20.134], [4.502, 3.302, 20.122], [1.247, 1.962, 20.284], [5.261, 7.975, 20.268], [0.897, 11.241, 20.703], [4.905, 5.229, 20.734], [1.606, 3.913, 20.816], [5.653, 9.929, 20.818], [3.608, 6.94, 20.89], [7.605, 0.928, 20.885], [2.306, 8.659, 21.139], [6.281, 2.638, 21.132], [1.921, 5.852, 21.357], [5.925, 11.881, 21.402], [3.311, 3.161, 21.887], [7.345, 9.158, 21.903]]}, "structure_relaxed_in_r2scan": {"lattice_angstrom": [[8.015, 0.0, 0.0], [0.0, 12.022, 0.0], [2.144, 2.791, 37.803]], "species": ["Mo", "Mo", "Mo", "Mo", "Mo", "Mo", "C", "C", "C", "Mo", "C", "Mo", "Mo", "C", "C", "C", "Mo", "C", "Mo", "Mo", "Mo", "Mo", "Mo", "Mo", "Mo", "Mo", "Se", "Se", "Se", "Se", "Se", "Se", "Zn", "Zn", "Zn", "Zn", "Zn", "Se", "Se", "Se", "Se", "Se", "Se", "Zn", "Zn", "Zn", "Zn", "Zn", "Zn", "Se", "Se", "Se", "Se", "Se", "Se", "Zn", "Zn", "Zn", "Zn", "Zn", "Zn", "Se", "Se", "Se", "Se", "Se", "Se", "Zn", "Zn", "Zn", "Zn", "Zn", "Zn", "Se", "Se", "Se", "Se", "Se", "Se", "Zn", "Zn", "Zn", "Zn", "Zn", "Zn", "Se", "Se", "Se", "Se", "Se", "Se", "Zn", "Zn", "Zn", "Zn", "Zn", "Zn", "Se", "Se", "Se", "Se", "Se", "Se", "Zn", "Zn", "Zn", "Zn", "Zn", "Zn", "Se", "Se", "Se", "Se", "Se", "Se", "Zn", "Zn", "Zn", "Zn", "Zn", "Zn", "Se", "Se", "Se", "Se", "Se", "Se", "Se", "Mo", "Mo", "Mo", "Mo", "Mo", "Mo", "Mo", "C", "C", "Mo", "C", "C", "Mo", "C", "Mo", "C", "Mo", "C", "C", "Mo", "Mo", "Mo", "Mo", "Mo", "Mo", "Mo", "Mo", "Mo", "Mo", "Mo", "Mo", "C", "C", "C", "C", "Mo", "Mo", "Mo", "Mo", "C", "C", "C", "C", "Mo", "Mo", "Mo", "Mo", "Mo", "Mo", "Mo", "Mo", "Mo", "Mo", "Mo", "Mo", "C", "C", "C", "C", "Mo", "Mo", "Mo", "Mo", "C", "C", "C", "C", "Mo", "Mo", "Mo", "Mo", "Mo", "Mo"], "cartesian_positions_angstrom": [[0.997, 9.759, -15.679], [5.048, 3.713, -15.661], [2.481, 7.044, -15.17], [6.463, 1.062, -15.118], [6.121, 10.225, -14.878], [2.097, 4.237, -14.86], [4.819, 11.938, -14.619], [0.79, 5.958, -14.588], [6.789, 3.094, -14.622], [7.44, 7.654, -14.57], [2.758, 8.988, -14.636], [3.462, 1.631, -14.511], [3.098, 10.944, -14.143], [7.82, 9.54, -13.912], [3.735, 3.537, -13.815], [5.865, 6.716, -13.773], [0.629, 2.227, -13.847], [1.842, 0.553, -13.764], [7.18, 4.994, -13.872], [4.418, 8.275, -13.516], [4.226, 5.471, -13.481], [0.049, 11.51, -13.322], [5.473, 2.782, -13.015], [1.478, 8.891, -12.94], [1.64, 6.369, -12.703], [5.392, 0.178, -12.694], [3.928, 10.169, -11.741], [7.422, 1.503, -11.662], [3.832, 6.769, -11.32], [3.992, 1.695, -11.149], [7.954, 5.26, -11.361], [0.182, 10.11, -11.094], [5.465, 4.63, -11.045], [6.275, 9.888, -9.568], [2.114, 10.191, -9.618], [1.875, 6.087, -9.696], [5.65, 1.866, -9.456], [1.99, 3.951, -8.673], [6.023, 7.792, -8.572], [5.914, 4.069, -8.603], [2.118, 0.234, -8.499], [2.015, 8.102, -8.391], [6.08, 11.886, -8.272], [0.062, 4.057, -7.215], [3.876, 4.044, -7.156], [7.92, 8.033, -7.054], [4.12, 7.995, -7.072], [0.218, 12.041, -7.026], [3.946, 11.998, -6.97], [4.013, 2.05, -5.66], [4.007, 5.996, -5.659], [4.011, 9.978, -5.624], [0.001, 2.069, -5.693], [-0.007, 6.001, -5.68], [0.01, 10.026, -5.633], [6.011, 10.018, -4.25], [6.011, 2.004, -4.25], [6.011, 6.011, -4.25], [2.004, 10.018, -4.25], [2.004, 2.004, -4.25], [2.004, 6.011, -4.25], [6.011, 12.022, -2.834], [6.011, 4.007, -2.834], [6.011, 8.014, -2.834], [2.004, 12.022, -2.834], [2.004, 4.007, -2.834], [2.004, 8.014, -2.834], [0.0, 8.014, -1.417], [0.0, 0.0, -1.417], [0.0, 4.007, -1.417], [4.007, 8.014, -1.417], [4.007, 0.0, -1.417], [4.007, 4.007, -1.417], [0.0, 10.018, 0.0], [0.0, 2.004, 0.0], [0.0, 6.011, 0.0], [4.007, 10.018, 0.0], [4.007, 2.004, 0.0], [4.007, 6.011, 0.0], [2.004, 6.011, 1.417], [2.004, 10.018, 1.417], [2.004, 2.004, 1.417], [6.011, 6.011, 1.417], [6.011, 10.018, 1.417], [6.011, 2.004, 1.417], [2.004, 8.014, 2.834], [2.004, 12.022, 2.834], [2.004, 4.007, 2.834], [6.011, 8.014, 2.834], [6.011, 12.022, 2.834], [6.011, 4.007, 2.834], [4.007, 4.007, 4.25], [4.007, 8.014, 4.25], [4.007, 0.0, 4.25], [0.0, 4.007, 4.25], [0.0, 8.014, 4.25], [0.0, 0.0, 4.25], [4.01, 6.025, 5.68], [3.982, 10.008, 5.674], [3.999, 1.996, 5.678], [-0.005, 6.013, 5.667], [-0.016, 10.016, 5.671], [-0.033, 1.998, 5.671], [1.999, 6.025, 7.06], [1.975, 1.979, 7.052], [6.016, 6.05, 7.084], [5.996, 10.112, 7.08], [1.985, 9.964, 7.085], [6.001, 1.902, 7.125], [6.022, 4.022, 8.453], [2.004, 4.004, 8.46], [5.999, 8.073, 8.508], [1.847, 11.983, 8.49], [1.85, 7.982, 8.555], [5.734, 11.987, 8.569], [4.001, 3.646, 9.744], [3.916, 8.118, 9.741], [7.761, 12.016, 9.784], [-0.008, 4.064, 9.886], [7.867, 8.021, 10.111], [2.945, 0.109, 10.615], [0.208, 1.969, 11.184], [4.573, 1.9, 11.283], [3.984, 9.956, 11.316], [0.039, 5.98, 11.349], [0.08, 10.14, 11.763], [4.619, 6.768, 11.901], [2.71, 4.144, 12.264], [2.288, 1.653, 12.778], [2.268, 11.082, 13.067], [6.284, 5.178, 13.124], [3.601, 8.553, 13.44], [7.617, 2.468, 13.614], [4.628, 2.99, 13.696], [7.185, 11.586, 13.895], [5.963, 1.277, 13.838], [1.91, 7.444, 13.913], [3.237, 5.867, 13.938], [7.962, 4.42, 14.019], [3.969, 10.486, 14.096], [0.662, 9.059, 14.276], [7.001, 8.046, 14.688], [0.307, 6.347, 14.668], [1.03, 11.038, 14.753], [4.372, 0.366, 14.691], [4.987, 4.846, 14.744], [3.045, 2.06, 14.711], [1.705, 3.767, 14.91], [5.722, 9.725, 15.007], [1.295, 0.977, 15.22], [5.401, 6.924, 15.2], [6.695, 4.26, 15.776], [2.734, 10.28, 15.817], [6.567, 1.571, 15.992], [2.539, 7.649, 16.057], [7.946, 10.932, 16.55], [3.922, 4.937, 16.552], [7.593, 8.141, 16.811], [3.578, 2.088, 16.79], [6.254, 9.833, 17.029], [2.247, 3.826, 16.979], [0.244, 0.883, 17.053], [4.29, 6.879, 17.037], [0.941, 5.557, 17.136], [4.986, 11.554, 17.212], [0.634, 2.812, 17.677], [4.608, 8.805, 17.712], [1.37, 7.465, 17.816], [5.37, 1.463, 17.784], [3.341, 10.528, 17.845], [7.356, 4.499, 17.813], [2.048, 0.228, 18.025], [6.065, 6.213, 18.019], [1.676, 9.432, 18.352], [5.661, 3.421, 18.311], [3.093, 6.747, 18.832], [7.1, 0.753, 18.833], [6.876, 10.018, 19.078], [2.868, 4.026, 19.055], [0.248, 7.362, 19.612], [4.27, 1.342, 19.587], [7.866, 4.579, 19.886], [3.872, 10.575, 19.898], [6.576, 6.295, 20.086], [2.576, 0.286, 20.08], [0.56, 9.309, 20.149], [4.557, 3.296, 20.132], [1.301, 1.998, 20.263], [5.292, 7.994, 20.248], [0.951, 11.244, 20.701], [4.983, 5.225, 20.734], [1.666, 3.954, 20.829], [5.712, 9.951, 20.831], [3.676, 6.944, 20.898], [7.678, 0.952, 20.89], [2.349, 8.692, 21.134], [6.357, 2.66, 21.125], [1.978, 5.89, 21.368], [5.96, 11.926, 21.356], [3.364, 3.174, 21.914], [7.378, 9.185, 21.952]]}}], "notes_on_the_results": {"notes": ["in cells 1 and 2 the two interfaces together are rich in the semiconductor's anions, as the search could choose among a face's endings and add atoms; a real contact with fewer to draw on could have another barrier", "at hole barriers under 0.21 eV the Fermi level is inside r²SCAN's own valence band, whose holes may hold the barrier up", "the search could add or remove atoms at the chemical potentials given, as if from a reservoir, and the interface energy includes what that gained; had the two crystals been their only source, with pure elements left over, the same cells would give 2.42 J/m², or less if those elements reacted in turn", "the calculated gap is 0.2 to 0.4 eV narrower than the measured one"]}, "run_times": ["structure search with the learned potential PET-MAD, 3 runs (201 to 251 atoms): 858 to 1,070 s each on 16 vCPUs (AMD EPYC).", "r²SCAN relaxation in our DFT code, 2 runs (201 to 251 atoms): 493 to 904 s each on 60 vCPUs (AMD EPYC, Intel Xeon).", "r²SCAN single point in our DFT code (251 atoms): 742 s on 60 vCPUs (AMD EPYC).", "r²SCAN single point in our DFT code (201 atoms): 156 s on 60 vCPUs (AMD EPYC)."]}